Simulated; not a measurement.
{"step": "AlH(CH3)2* → AlH(CH3)* + CH3*", "face": "RhAl(110)", "about": "Part of a network of reactions for the thermal atomic layer deposition of RhAl on itself. The slab was cut from the crystal at rev-vdW-DF2's lattice (a = 2.990 Å), and is 6.4 Å thick, with its lowest 50% of atoms held and Al and Rh outermost. In rev-vdW-DF2 it had the lowest surface energy of 8 endings of 5 low-index faces that aren't polar, each in its smallest cell, at chemical potentials midway between those of the film's equilibria with its two neighbouring solids. In rev-vdW-DF2's tests of this slab with Cl, CO and an adatom, a finer k-mesh than the energies' moved an energy of adsorption by up to 0.04 eV (2.3%), a wider cell (where the site was the same) by 0.009 eV (0.5%), and more held layers by 0.06 eV (3.7%), where the percentages are of those energies' mean size.", "method": "Plane-wave PAW DFT in our DFT code. rev-vdW-DF2 made the structures and vibrations, from starts that learned potentials proposed, and r²SCAN+rVV10, optB88-vdW and RPBE are single points on those structures. optB88-vdW is close kin to rev-vdW-DF2, so their agreement shows little, and RPBE has no dispersion, so it binds large fragments too weakly. A star marks what is adsorbed. Each fragment is alone in its cell on a clean face, where a film that grows is crowded and rough. Energies are electronic, with no zero-point energy unless they say so. The slab is Al32Rh32, with its lowest 32 atoms held, in a cell of 1.01 nm² by 25 Å, with a dipole correction. Its k-mesh is 2×2 shifted for structures and 3×3 for energies, which are extrapolated from a Gaussian smearing of 0.2 eV. Each energy had a search for lower electronic states. rev-vdW-DF2's also tested for a magnet, and the other methods have spin only where it found one. Wavenumbers are with the slab held still, so by the reduced mass the stretch of a bond to one of its atoms is too low, by up to about half where that atom is much the lighter. Reactants and products are each at their lowest found, and apart, from runs that aren't among those timed here. For a metal complex that any cycle doses, a whole silane, H2, O2, O3 and N2O, that is only among the forms in which it lands from the gas. Free molecules and solids were relaxed in rev-vdW-DF2 too, in cells and meshes of their own, and each method has one cutoff for them and the slab. Atoms count as bonded within 1.22 times the sum of their covalent radii plus 0.1 Å, and hollows of different stacking aren't told apart.", "search": "The learned potential PET-MAD began 18 scans and 40 guesses with the bonds half made, and refined the lowest, which it also tried at 24 other places. Another learned potential climbed from 32 copies of the lowest tops. DFT tried 1 of the lowest paths, and a lower one may exist. Moves between sites and conformers are taken to be faster than the step. One calculator jumped between all these structures, which is the likely cause of any warning on its trajectory's energy.", "known_errors": ["Against 15 barriers of small molecules on Ru, Rh, Ir and NiAl, derived from measurements (three are those of functionals that match molecular beams, one of them RPBE), the mean absolute error was 0.41 eV (46% of the mean size) in rev-vdW-DF2, 0.50 (55%) in r²SCAN+rVV10, 0.35 (39%) in optB88-vdW and 0.16 (18%) in RPBE. On average rev-vdW-DF2 put the 7 from the gas 0.56 eV (77%) too low, the 5 splittings on the surface 0.29 eV (31%) too low and the 3 recombinations 0.28 eV (22%) too high. In rev-vdW-DF2, 29 differences between them of over 0.2 eV (0.87 on average) were 58% off, and 86% had the right sign. So rev-vdW-DF2 missed our pass mark (0.2 eV and 25%, with differences under 50% off and 85% right in sign). RPBE met it. Trends between faces are barely tested. No measured case had a halogen, a precursor or a large ligand, or was on Mo or a silicide.", "In all 26 whole reactions that were checked against tabulated enthalpies (of metal halides, carbonyls and RuO₄), all four methods put the way from the gaseous precursor to the film too far uphill, by a mean 1.6 to 1.9 eV a molecule (47% to 57% of the mean size). Their spread doesn't show this error, and how it's shared among the steps is unknown.", "A random 162 steps were searched again on PET-MAD alone, about three times as hard and from another seed. In rev-vdW-DF2 its top was over 0.1 eV lower (about 14% of a typical barrier) in 24, and that much higher in 11. Only 10 of the lower ones were converged saddles that lead to the products, and those were at most 0.5 eV lower.", "As a test of the program alone, VASP made r²SCAN+rVV10 single points on the same structures for 1099 steps of smaller fragments without spin. Its barriers differed from our DFT code's by a mean 0.004 eV (0.6% of their mean size), and by at most 0.03."], "outcome": "On the lowest proposed path DFT couldn't converge this step's saddle, so the barrier is only an estimate, which may be too high or too low. The top is no stationary point: DFT relaxed it with its reacting coordinates held where PET-MAD's path was highest, and with springs on any other bond within the adsorbate that was about to part. ", "reaction_energy_eV": {"rev-vdW-DF2": -0.19, "r²SCAN+rVV10": -0.35, "optB88-vdW": -0.06, "RPBE": -0.05, "range": "0.30 eV, 185% of their mean size (0.29 eV without RPBE)", "signs": "agree"}, "in_rev-vdW-DF2": {"apart": {"AlH(CH3)2*": "Al to 2 Al and 2 Rh; H to 1 Rh", "AlH(CH3)*": "Al to 2 Al and 2 Rh; H to 1 Rh", "CH3*": "C to 1 Al and 2 Rh"}, "at_the_top": {"bonds_to_the_slab_Å": {"Al1–Rh(s)": [2.46, 2.53], "Al1–Al(s)": [2.68, 3.08], "C2–Al(s)": [2.11], "H10–Rh(s)": [1.66]}, "own_bonds_Å": {"Al1–C6": 1.96, "Al1–H10": 1.89}, "bader_charge_e": 0.21, "bader_charges_e": {"Al1": 2.0, "C2": -0.73, "C6": -0.72}, "work_function_eV": {"clean": 5.05, "with_it": 4.64}, "d_band_centre_of_the_bonded_atoms_when_clean_eV": -1.61, "largest_move_of_a_slab_atom_Å": 0.14, "wavenumbers_cm-1": "147i 61 90 94 127 163 181 203 252 307 375 508 605 638 645 658 867 1177 1193 1347 1361 1396 1400 1693 2749 2881 2936 2989 3013 3018", "structure_Å": "Al1 0.00 0.00 1.89; C2 2.28 -1.20 2.09; H3 2.06 -0.41 2.84; H4 2.04 -2.18 2.54; H5 3.40 -1.15 2.04; C6 -0.41 0.10 3.80; H7 -0.47 -0.91 4.24; H8 0.34 0.67 4.37; H9 -1.39 0.58 3.94; H10 1.01 1.57 1.58; Al(s) 1.64 -1.11 0.08; Al(s) -1.91 1.44 -0.04; Rh(s) 0.72 1.46 -0.05; Rh(s) -0.98 -0.99 -0.13"}}, "doubts": ["Some of these results are doubtful; see the notes after them."], "notes_on_the_results": {"doubts": ["AlH(CH3)2* is 0.44 eV higher in rev-vdW-DF2 in the lowest pose found with no bond past the usual limit.", "AlH(CH3)* is 0.62 eV higher in rev-vdW-DF2 in the lowest pose found with no bond past the usual limit."]}, "run_times": ["a search for a fragment's poses with the learned potential PET-MAD (74 atoms): 1,242 s on 16 vCPUs (Intel Xeon).", "a search for a step's saddles with the learned potential PET-MAD (74 atoms): 701 s on 16 vCPUs (AMD EPYC).", "rev-vdW-DF2 search for a saddle and its ends in our DFT code, with the learned potential PET-MAD choosing the steps (74 atoms): 298 s on 16 vCPUs (AMD EPYC).", "rev-vdW-DF2 relaxation of a slab in our DFT code (64 atoms): 21 s on 16 vCPUs (AMD EPYC).", "rev-vdW-DF2 single point on a slab in our DFT code, with a search for lower electronic states, 3 runs (64 to 74 atoms): 12 to 164 s each on 16 vCPUs (AMD EPYC).", "r²SCAN+rVV10 single point on a slab in our DFT code, with a search for lower electronic states, 2 runs (64 to 74 atoms): 72 to 97 s each on 16 vCPUs (AMD EPYC).", "optB88-vdW single point on a slab in our DFT code, with a search for lower electronic states, 2 runs (64 to 74 atoms): 21 to 32 s each on 16 vCPUs (AMD EPYC).", "RPBE single point on a slab in our DFT code, with a search for lower electronic states, 2 runs (64 to 74 atoms): 18 to 23 s each on 16 vCPUs (AMD EPYC).", "searches for saddles and their ends with a learned potential, and not DFT (74 atoms): 25 s on one shared H100.", "rev-vdW-DF2 force constants of an adsorbate by finite differences in our DFT code, 2 runs (74 atoms): 321 to 688 s each on 16 vCPUs (AMD EPYC)."]}